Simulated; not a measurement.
{"formula": "Co3In2S2", "space_group": "R-3m", "property": "altermagnetism and spin splitting", "method": {"name": "r²SCAN", "program": "dft", "known_error": "Its classing of a given order agreed with a second analysis for all 137 antiferromagnets in our tests, so it is as sure as the calculated order and structure."}, "notes": ["The remaining notes are on the crystal's structure and ground state.", "r²SCAN can give a metal moments that are too large, or that the real one lacks, and can choose the wrong order.", "r²SCAN puts the magnetic metals Cr, Fe and Co too low in energy beside many of their compounds, so this crystal's energy above the hull may be too high."], "caution": "The crystal's structure or ground state is in some doubt; see the notes after the results.", "structure": {"cell": {"a": 5.302, "c": 13.696}, "sites": [["Co", "9d", 0.5, 0, 0.5], ["In", "3a", 0, 0, 0], ["In", "3b", 0, 0, 0.5], ["S", "6c", 0, 0, 0.2779]], "relaxed_in": "r²SCAN", "starting_structure": "a measured one from the Crystallography Open Database"}, "values": {"is_altermagnet": false, "largest_spin_moment_within_a_sphere_μB": 0.96}, "ground_state": {"method": "r²SCAN", "program": "dft", "energy_above_hull_meV_per_atom": 74, "magnetic_order": "antiferromagnetic"}, "notes_on_the_results": {"notes": ["In the calculated order, spins are opposed in 2/3 of the Co–Co pairs at 2.65 Å. The real crystal's pattern can be another.", "It isn't an altermagnet, since a translation takes one spin's atoms to the other's, which makes the two spins' bands the same at every k-point. None of the orders that were searched is one.", "The remaining notes are on the crystal's structure and ground state.", "In its magnetic order, a distortion strains the crystal by up to 0.6% and shifts atoms by up to 0.03 Å, which is averaged out in the structure that is given.", "The ground state's bands, in r²SCAN, touch or overlap only slightly, and that functional can close a real gap."]}}